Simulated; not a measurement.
{"step": "CHCCCH* → CHCCC* + H*", "face": "RuAl(110)", "about": "Part of a network of reactions for the thermal atomic layer deposition of RuAl on itself. The slab was cut from the crystal at rev-vdW-DF2's lattice (a = 2.993 Å), and is 6.3 Å thick, with its lowest 50% of atoms held and Al and Ru outermost. In rev-vdW-DF2 its surface energy is 42% above that of the lowest face that was tried, (100), at chemical potentials midway between those of the film's equilibria with its two neighbouring solids. In rev-vdW-DF2's tests of this slab with Cl, CO and an adatom, a finer k-mesh than the energies' moved an energy of adsorption by up to 0.007 eV (0.4%), a wider cell (where the site was the same) by 0.01 eV (0.6%), and more held layers by 0.05 eV (2.7%), where the percentages are of those energies' mean size. The clean slab has no moment in rev-vdW-DF2, but r²SCAN+rVV10 has a magnetic state that is 1 meV an atom lower, which isn't used.", "method": "Plane-wave PAW DFT in our DFT code. rev-vdW-DF2 made the structures and vibrations, from starts that learned potentials proposed, and r²SCAN+rVV10, optB88-vdW and RPBE are single points on those structures. optB88-vdW is close kin to rev-vdW-DF2, so their agreement shows little, and RPBE has no dispersion, so it binds large fragments too weakly. A star marks what is adsorbed. Each fragment is alone in its cell on a clean face, where a film that grows is crowded and rough. Energies are electronic, with no zero-point energy unless they say so. The slab is Al32Ru32, with its lowest 32 atoms held, in a cell of 1.01 nm² by 22.5 Å, with a dipole correction. Its k-mesh is 2×2 shifted for structures and 3×3 for energies, which are extrapolated from a Gaussian smearing of 0.2 eV. Each energy had a search for lower electronic states. rev-vdW-DF2's also tested for a magnet, and the other methods have spin only where it found one. Wavenumbers are with the slab held still, so by the reduced mass the stretch of a bond to one of its atoms is too low, by up to about half where that atom is much the lighter. Reactants and products are each at their lowest found, and apart, from runs that aren't among those timed here. Free molecules and solids were relaxed in rev-vdW-DF2 too, in cells and meshes of their own, and each method has one cutoff for them and the slab. Atoms count as bonded within 1.22 times the sum of their covalent radii plus 0.1 Å, and hollows of different stacking aren't told apart.", "search": "The learned potential PET-MAD began 18 scans and 40 guesses with the bonds half made, and refined the lowest, which it also tried at 24 other places. Another learned potential climbed from 32 copies of the lowest tops. DFT tried 4 of the lowest paths, and a lower one may exist. Moves between sites and conformers are taken to be faster than the step. One calculator jumped between all these structures, which is the likely cause of any warning on its trajectory's energy.", "known_errors": ["Against 15 barriers of small molecules on Ru, Rh, Ir and NiAl, derived from measurements (three are those of functionals that match molecular beams, one of them RPBE), the mean absolute error was 0.41 eV (46% of the mean size) in rev-vdW-DF2, 0.50 (55%) in r²SCAN+rVV10, 0.35 (39%) in optB88-vdW and 0.16 (18%) in RPBE. On average rev-vdW-DF2 put the 7 from the gas 0.56 eV (77%) too low, the 5 splittings on the surface 0.29 eV (31%) too low and the 3 recombinations 0.28 eV (22%) too high. In rev-vdW-DF2, 29 differences between them of over 0.2 eV (0.87 on average) were 58% off, and 86% had the right sign. So rev-vdW-DF2 missed our pass mark (0.2 eV and 25%, with differences under 50% off and 85% right in sign). RPBE met it. Trends between faces are barely tested. No measured case had a halogen, a precursor or a large ligand, or was on Mo or a silicide.", "A random 162 steps were searched again on PET-MAD alone, about three times as hard and from another seed. In rev-vdW-DF2 its top was over 0.1 eV lower (about 14% of a typical barrier) in 24, and that much higher in 11. Only 10 of the lower ones were converged saddles that lead to the products, and those were at most 0.5 eV lower.", "As a test of the program alone, VASP made r²SCAN+rVV10 single points on the same structures for 1099 steps of smaller fragments without spin. Its barriers differed from our DFT code's by a mean 0.004 eV (0.6% of their mean size), and by at most 0.03."], "outcome": "The top is a saddle that was converged on DFT's forces, with a negative curvature along its mode. DFT relaxations from its two sides gave the structures before and after it. Those could stop at 0.05 eV/Å, so either may be a shelf and no true minimum.", "top_above_the_reactants_eV": {"rev-vdW-DF2": 0.86, "r²SCAN+rVV10": 0.85, "optB88-vdW": 0.93, "RPBE": 0.92, "range": "0.08 eV, 9% of their mean size (0.08 eV without RPBE)"}, "top_above_the_free_molecule_eV": {"rev-vdW-DF2": -3.28, "r²SCAN+rVV10": -3.74, "optB88-vdW": -2.9, "RPBE": -2.05, "range": "1.69 eV, 56% of their mean size (0.84 eV without RPBE)", "signs": "agree"}, "reaction_energy_eV": {"rev-vdW-DF2": 0.15, "r²SCAN+rVV10": -0.03, "optB88-vdW": 0.19, "RPBE": 0.26, "range": "0.29 eV, 184% of their mean size (0.22 eV without RPBE)", "signs": "too near zero to tell"}, "rates": {"about": "By transition-state theory, at kT/h over the highest in free energy of the top and the two sides, with no tunnelling, diffusion or count of equivalent paths. Where two fragments meet, a constant is per site, and is to be multiplied by both coverages. The adsorbate's atoms vibrate harmonically on a rigid slab, with imaginary modes and those under 50 cm⁻¹ raised to that, which understates the entropy of what is loosely bound.", "°C": [200, 300, 400], "forward": {"rev-vdW-DF2_zero_point_change_to_the_top_eV": -0.15, "rev-vdW-DF2_prefactor_over_the_top_at_300_°C_per_s": "1.5e+13", "log10_rate_constant_per_s": {"rev-vdW-DF2": [5.4, 6.9, 7.9], "r²SCAN+rVV10": [5.6, 7.0, 8.0], "optB88-vdW": [4.7, 6.3, 7.3], "RPBE": [4.8, 6.3, 7.4], "range": [0.9, 0.7, 0.7], "range_without_RPBE": [0.9, 0.7, 0.7]}}, "backward": {"rev-vdW-DF2_zero_point_change_to_the_top_eV": -0.02, "rev-vdW-DF2_prefactor_over_the_top_at_300_°C_per_s": "1.0e+13", "log10_rate_constant_per_s": {"rev-vdW-DF2": [5.5, 6.9, 7.8], "r²SCAN+rVV10": [3.7, 5.4, 6.6], "optB88-vdW": [5.2, 6.6, 7.6], "RPBE": [6.1, 7.3, 8.2], "range": [2.4, 1.9, 1.6], "range_without_RPBE": [1.8, 1.5, 1.2]}}, "from_the_gas": {"about": "Of an ideal gas that is trapped at every collision, and then either leaves or takes this step, on 15 sites a nm².", "collisions_per_site_and_s_at_10_Pa": [11000.0, 10000.0, 9600.0], "log10_chance_per_collision": {"rev-vdW-DF2": [0.0, 0.0, 0.0], "r²SCAN+rVV10": [0.0, 0.0, 0.0], "optB88-vdW": [0.0, 0.0, 0.0], "RPBE": [0.0, 0.0, 0.0], "range": [0.0, 0.0, 0.0], "range_without_RPBE": [0.0, 0.0, 0.0]}}}, "in_rev-vdW-DF2": {"apart": {"CHCCCH*": "C to 2 Ru (×2); C to 1 Al and 1 Ru (×2)", "CHCCC*": "C to 1 Al and 2 Ru (×2); C to 1 Al and 1 Ru; C to 2 Al and 1 Ru", "H*": "H to 2 Ru"}, "along_the_path": {"before": {"eV_against_the_top_on_the_structures_mesh": -0.84, "parting_C1–H2_Å": 1.1, "bonded": "C to 2 Ru (×2); C to 1 Al and 1 Ru (×2)"}, "top": {"eV_against_the_top_on_the_structures_mesh": 0.0, "parting_C1–H2_Å": 1.52, "bonded": "C to 1 Al and 2 Ru; H to 1 Ru; C to 1 Al and 1 Ru (×2); C to 2 Ru"}, "after": {"eV_against_the_top_on_the_structures_mesh": -0.71, "parting_C1–H2_Å": 2.91, "bonded": "C to 1 Al and 2 Ru; H to 2 Ru; C to 1 Al and 1 Ru (×2); C to 2 Ru"}}, "at_the_top": {"bonds_to_the_slab_Å": {"C1–Ru(s)": [1.93, 2.06], "C1–Al(s)": [2.24], "H2–Ru(s)": [1.7], "C3–Al(s)": [2.18], "C3–Ru(s)": [2.21], "C4–Ru(s)": [2.04], "C4–Al(s)": [2.18], "C5–Ru(s)": [2.1, 2.18]}, "own_bonds_Å": {"C1–C3": 1.36, "C3–C4": 1.4, "C4–C5": 1.41, "C5–H6": 1.1}, "bader_charge_e": -1.55, "bader_charges_e": {"C1": -0.51, "H2": -0.01, "C3": -0.36, "C4": -0.43, "C5": -0.31, "H6": 0.07}, "work_function_eV": {"clean": 4.91, "with_it": 4.83}, "d_band_centre_of_the_bonded_atoms_when_clean_eV": -0.83, "largest_move_of_a_slab_atom_Å": 0.28, "wavenumbers_cm-1": "877i 200 288 309 339 383 407 451 509 542 607 691 873 990 1275 1432 1722 2994", "structure_Å": "C1 0.00 0.00 1.33; H2 0.98 1.08 1.78; C3 -1.32 -0.22 1.59; C4 -2.45 0.61 1.55; C5 -2.79 1.97 1.65; H6 -3.17 2.45 2.56; Al(s) -1.27 0.92 -0.26; Ru(s) 1.31 0.77 0.14; Ru(s) -0.43 -1.60 0.10; Ru(s) -3.90 0.86 0.13; Ru(s) -2.20 3.27 0.11"}}, "notes": ["No barrier was sought between the gas and its adsorbed state."], "run_times": ["a search for a fragment's poses with the learned potential PET-MAD (70 atoms): 250 s on 16 vCPUs (AMD EPYC).", "a search for a step's saddles with the learned potential PET-MAD (70 atoms): 524 s on 16 vCPUs (AMD EPYC).", "rev-vdW-DF2 search for a saddle and its ends in our DFT code, with the learned potential PET-MAD choosing the steps, 2 runs (70 atoms): 312 to 660 s each on 16 vCPUs (AMD EPYC, Intel Xeon).", "rev-vdW-DF2 relaxation of a slab in our DFT code (64 atoms): 22 s on 16 vCPUs (AMD EPYC).", "rev-vdW-DF2 single point on a slab in our DFT code, with a search for lower electronic states, 3 runs (64 to 70 atoms): 40 to 566 s each on 16 vCPUs (Intel Xeon).", "r²SCAN+rVV10 single point on a slab in our DFT code, with a search for lower electronic states, 2 runs (64 to 70 atoms): 60 to 169 s each on 16 vCPUs (AMD EPYC, Intel Xeon).", "optB88-vdW single point on a slab in our DFT code, with a search for lower electronic states, 2 runs (64 to 70 atoms): 61 to 103 s each on 16 vCPUs (Intel Xeon).", "RPBE single point on a slab in our DFT code, with a search for lower electronic states, 2 runs (64 to 70 atoms): 22 to 45 s each on 16 vCPUs (Intel Xeon).", "searches for saddles and their ends with a learned potential, and not DFT (70 atoms): 6 s on one shared H100.", "rev-vdW-DF2 force constants of an adsorbate by finite differences in our DFT code (70 atoms): 987 s on 16 vCPUs (Intel Xeon)."]}